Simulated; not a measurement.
{"material": "amorphous Sr₀.₉Tb₀.₁O₁.₀₅ on GaN", "family": "amorphous insulators on GaN and silicon carbide", "design": {"channel": "GaN", "host": "Sr", "guest": "Tb", "share": 0.1, "nitrogen": 0}, "what": "one periodic stack of amorphous Sr₀.₉Tb₀.₁O₁.₀₅ and GaN(0001), with two interfaces", "formula": "Ga120Sr50Tb6H18N120O68", "method": "Quenched from the melt with the learned potential PET-MAD, and partly relaxed in r²SCAN (our DFT code) with the channel's inner planes held. The barriers use this stack's line-up, HSE06 edges for the channel, and dielectric-dependent PBE0 edges for the vibrating glass. The channel is two mirrored halves, whose backs are capped with hydrogen and face each other across a gap.", "check_against_measurements": {"summary": "Barriers for holes were compared with 18 photoemission values from three groups, mostly of simple oxides on GaN. A change of insulator within one group's values was 0.63 eV off, against 1.03 eV for predicting no change, but among the metal oxides alone it was hardly better than predicting no change. Barriers for electrons failed the same check (1.6 eV off, no better than no change), and oxynitrides, the interface's own dipole and the other properties are unchecked.", "properties": {"barrier for holes": {"bar": "missed, with an error in a change of 0.63 eV, where 0.5 was allowed and predicting no change gives 1.03", "least_change_taken_as_resolved": "0.65 eV"}}, "failed": {"barrier for electrons": "an error in a change of 1.63 eV, against a bar of 0.50 and 1.60 for predicting no change"}}, "known_limit": "Against 12 measured cases on GaN and SiC, ten of this method's conduction edges were within about 0.8 eV, as often high as low. MgO's was about 3 eV too low, and that of an oxide of Al and Ti 1.5 eV too high. So a change in the barrier for electrons between insulators was no better than predicting none. Where our DFT code holds a lanthanide's 4f shell in the core, it uses pslibrary's PAW files with an added f projector. That projector was set by agreement with VASP, so a repeat in VASP isn't wholly independent.", "caveats": ["The learned potential treated Tb as Y. DFT has Tb with its 4f shell in the core, so the edges leave out any 4f levels.", "By our own rule, a cell is partly crystallised if its cations' strongest Bragg peak is over half a perfect crystal's. Glassy ones have 0.15 to 0.4 of it, and some lie between.", "The hybrid's gaps of these glasses can miss those of real films by about 2 eV either way. Silica's is 9.9 eV against a measured 8.9 (Afanas'ev and Stesmans, 2000), and MgO's barriers on GaN are 2.3 eV for holes and 0.1 for electrons, against a measured 1.2 and 2.8 (Supardan and colleagues, 2019)."], "quench_ps": 13.8, "partly_crystallised": false, "strongest_bragg_peak_of_the_cations": 0.203, "barriers_ev": {"electrons": 0.925, "holes": 0.081}, "r2scan_gap_at_one_k_point_ev": 1.506, "largest_force_left_ev_angstrom": 0.092, "structure_from_learned_potential": {"lattice_angstrom": [[9.567, 5.524, 0.0], [-9.567, 5.524, 0.0], [0.0, 0.0, 55.224]], "sites_fractional": [["Ga", 0.0058, 0.5005, 0.4982], ["Ga", 0.1513, 0.8177, 0.5106], ["Ga", 0.0042, 0.9978, 0.5099], ["Ga", 0.1588, 0.3248, 0.5089], ["Ga", 0.3356, 0.6615, 0.5099], ["Ga", 0.3352, 0.1672, 0.5103], ["Ga", 0.4997, 0.4996, 0.5016], ["Ga", 0.6738, 0.8401, 0.5109], ["Ga", 0.494, 0.9997, 0.5104], ["Ga", 0.6752, 0.3544, 0.506], ["Ga", 0.8179, 0.644, 0.5062], ["Ga", 0.8283, 0.1851, 0.5087], ["N", 0.1743, 0.6677, 0.4958], ["N", 0.3217, 0.9919, 0.4986], ["N", 0.1688, 0.1643, 0.4969], ["N", 0.3288, 0.4932, 0.4965], ["N", 0.5018, 0.8336, 0.4984], ["N", 0.4992, 0.3328, 0.4953], ["N", 0.6648, 0.6697, 0.4959], ["N", 0.8374, 0.0122, 0.4987], ["N", 0.6565, 0.1724, 0.4968], ["N", 0.8416, 0.5, 0.492], ["N", 0.9867, 0.8211, 0.4974], ["N", 0.0013, 0.3319, 0.4944], ["Ga", 0.1712, 0.671, 0.4602], ["Ga", 0.332, 0.9991, 0.4625], ["Ga", 0.1672, 0.1658, 0.4617], ["Ga", 0.3306, 0.4992, 0.4606], ["Ga", 0.5011, 0.8341, 0.4624], ["Ga", 0.4987, 0.3308, 0.46], ["Ga", 0.6679, 0.6697, 0.4602], ["Ga", 0.8345, 0.0018, 0.4625], ["Ga", 0.6648, 0.1662, 0.4614], ["Ga", 0.8324, 0.5, 0.4579], ["Ga", 0.9993, 0.8327, 0.4618], ["Ga", 0.9998, 0.3298, 0.4595], ["N", 0.0, 0.5, 0.4494], ["N", 0.1667, 0.8333, 0.4494], ["N", 0.0, 0.0, 0.4494], ["N", 0.1667, 0.3333, 0.4494], ["N", 0.3333, 0.6667, 0.4494], ["N", 0.3333, 0.1667, 0.4494], ["N", 0.5, 0.5, 0.4494], ["N", 0.6667, 0.8333, 0.4494], ["N", 0.5, 0.0, 0.4494], ["N", 0.6667, 0.3333, 0.4494], ["N", 0.8333, 0.6667, 0.4494], ["N", 0.8333, 0.1667, 0.4494], ["Ga", 0.0, 0.5, 0.414], ["Ga", 0.1667, 0.8333, 0.414], ["Ga", 0.0, 0.0, 0.414], ["Ga", 0.1667, 0.3333, 0.414], ["Ga", 0.3333, 0.6667, 0.414], ["Ga", 0.3333, 0.1667, 0.414], ["Ga", 0.5, 0.5, 0.414], ["Ga", 0.6667, 0.8333, 0.414], ["Ga", 0.5, 0.0, 0.414], ["Ga", 0.6667, 0.3333, 0.414], ["Ga", 0.8333, 0.6667, 0.414], ["Ga", 0.8333, 0.1667, 0.414], ["N", 0.1667, 0.6667, 0.4024], ["N", 0.3333, 1.0, 0.4024], ["N", 0.1667, 0.1667, 0.4024], ["N", 0.3333, 0.5, 0.4024], ["N", 0.5, 0.8333, 0.4024], ["N", 0.5, 0.3333, 0.4024], ["N", 0.6667, 0.6667, 0.4024], ["N", 0.8333, 1.0, 0.4024], ["N", 0.6667, 0.1667, 0.4024], ["N", 0.8333, 0.5, 0.4024], ["N", 0.0, 0.8333, 0.4024], ["N", 1.0, 0.3333, 0.4024], ["Ga", 0.1667, 0.6667, 0.367], ["Ga", 0.3333, 1.0, 0.367], ["Ga", 0.1667, 0.1667, 0.367], ["Ga", 0.3333, 0.5, 0.367], ["Ga", 0.5, 0.8333, 0.367], ["Ga", 0.5, 0.3333, 0.367], ["Ga", 0.6667, 0.6667, 0.367], ["Ga", 0.8333, 1.0, 0.367], ["Ga", 0.6667, 0.1667, 0.367], ["Ga", 0.8333, 0.5, 0.367], ["Ga", 0.0, 0.8333, 0.367], ["Ga", 1.0, 0.3333, 0.367], ["N", 0.0, 0.5, 0.3554], ["N", 0.1667, 0.8333, 0.3554], ["N", 0.0, 0.0, 0.3554], ["N", 0.1667, 0.3333, 0.3554], ["N", 0.3333, 0.6667, 0.3554], ["N", 0.3333, 0.1667, 0.3554], ["N", 0.5, 0.5, 0.3554], ["N", 0.6667, 0.8333, 0.3554], ["N", 0.5, 0.0, 0.3554], ["N", 0.6667, 0.3333, 0.3554], ["N", 0.8333, 0.6667, 0.3554], ["N", 0.8333, 0.1667, 0.3554], ["Ga", 0.0, 0.5, 0.3199], ["Ga", 0.1667, 0.8333, 0.3199], ["Ga", 0.0, 0.0, 0.3199], ["Ga", 0.1667, 0.3333, 0.3199], ["Ga", 0.3333, 0.6667, 0.3199], ["Ga", 0.3333, 0.1667, 0.3199], ["Ga", 0.5, 0.5, 0.3199], ["Ga", 0.6667, 0.8333, 0.3199], ["Ga", 0.5, 0.0, 0.3199], ["Ga", 0.6667, 0.3333, 0.3199], ["Ga", 0.8333, 0.6667, 0.3199], ["Ga", 0.8333, 0.1667, 0.3199], ["N", 0.1667, 0.6667, 0.3084], ["N", 0.3333, 1.0, 0.3084], ["N", 0.1667, 0.1667, 0.3084], ["N", 0.3333, 0.5, 0.3084], ["N", 0.5, 0.8333, 0.3084], ["N", 0.5, 0.3333, 0.3084], ["N", 0.6667, 0.6667, 0.3084], ["N", 0.8333, 1.0, 0.3084], ["N", 0.6667, 0.1667, 0.3084], ["N", 0.8333, 0.5, 0.3084], ["N", 0.0, 0.8333, 0.3084], ["N", 1.0, 0.3333, 0.3084], ["H", 0.3333, 1.0, 0.2899], ["H", 0.1667, 0.1667, 0.2899], ["H", 0.3333, 0.5, 0.2899], ["H", 0.5, 0.8333, 0.2899], ["H", 0.6667, 0.6667, 0.2899], ["H", 0.6667, 0.1667, 0.2899], ["H", 0.8333, 0.5, 0.2899], ["H", 0.0, 0.8333, 0.2899], ["H", 1.0, 0.3333, 0.2899], ["Ga", 0.0026, 0.5066, 0.0084], ["Ga", 0.1449, 0.8237, 0.0007], ["Ga", 0.0207, 0.0069, 0.0035], ["Ga", 0.1646, 0.3382, 0.9986], ["Ga", 0.3394, 0.6735, 0.9984], ["Ga", 0.3096, 0.1463, 0.0004], ["Ga", 0.4997, 0.4899, 0.997], ["Ga", 0.679, 0.8343, 0.9957], ["Ga", 0.4984, 0.9992, 0.9976], ["Ga", 0.672, 0.3354, 0.9973], ["Ga", 0.8548, 0.67, 0.0026], ["Ga", 0.8283, 0.1639, 0.9984], ["N", 0.1718, 0.6713, 0.0128], ["N", 0.3261, 0.9874, 0.0107], ["N", 0.1704, 0.1825, 0.0141], ["N", 0.3374, 0.5029, 0.0098], ["N", 0.5118, 0.8375, 0.0097], ["N", 0.4932, 0.319, 0.0091], ["N", 0.674, 0.6621, 0.0086], ["N", 0.8434, 0.0027, 0.0098], ["N", 0.6644, 0.1662, 0.0106], ["N", 0.8303, 0.4958, 0.0138], ["N", 0.9988, 0.8382, 0.0158], ["N", 0.9961, 0.3339, 0.0113], ["Ga", 0.1705, 0.6699, 0.0481], ["Ga", 0.3335, 0.9986, 0.0465], ["Ga", 0.168, 0.1694, 0.0483], ["Ga", 0.3342, 0.5003, 0.0458], ["Ga", 0.5025, 0.8347, 0.0456], ["Ga", 0.4991, 0.3314, 0.0456], ["Ga", 0.6666, 0.6665, 0.0456], ["Ga", 0.8335, 0.9995, 0.0461], ["Ga", 0.666, 0.1667, 0.0461], ["Ga", 0.8302, 0.4986, 0.0487], ["Ga", 0.0002, 0.8339, 0.0496], ["Ga", 0.9995, 0.3303, 0.0474], ["N", 0.0, 0.5, 0.0586], ["N", 0.1667, 0.8333, 0.0586], ["N", 0.0, 0.0, 0.0586], ["N", 0.1667, 0.3333, 0.0586], ["N", 0.3333, 0.6667, 0.0586], ["N", 0.3333, 0.1667, 0.0586], ["N", 0.5, 0.5, 0.0586], ["N", 0.6667, 0.8333, 0.0586], ["N", 0.5, 0.0, 0.0586], ["N", 0.6667, 0.3333, 0.0586], ["N", 0.8333, 0.6667, 0.0586], ["N", 0.8333, 0.1667, 0.0586], ["Ga", 0.0, 0.5, 0.0941], ["Ga", 0.1667, 0.8333, 0.0941], ["Ga", 0.0, 0.0, 0.0941], ["Ga", 0.1667, 0.3333, 0.0941], ["Ga", 0.3333, 0.6667, 0.0941], ["Ga", 0.3333, 0.1667, 0.0941], ["Ga", 0.5, 0.5, 0.0941], ["Ga", 0.6667, 0.8333, 0.0941], ["Ga", 0.5, 0.0, 0.0941], ["Ga", 0.6667, 0.3333, 0.0941], ["Ga", 0.8333, 0.6667, 0.0941], ["Ga", 0.8333, 0.1667, 0.0941], ["N", 0.1667, 0.6667, 0.1057], ["N", 0.3333, 1.0, 0.1057], ["N", 0.1667, 0.1667, 0.1057], ["N", 0.3333, 0.5, 0.1057], ["N", 0.5, 0.8333, 0.1057], ["N", 0.5, 0.3333, 0.1057], ["N", 0.6667, 0.6667, 0.1057], ["N", 0.8333, 1.0, 0.1057], ["N", 0.6667, 0.1667, 0.1057], ["N", 0.8333, 0.5, 0.1057], ["N", 0.0, 0.8333, 0.1057], ["N", 1.0, 0.3333, 0.1057], ["Ga", 0.1667, 0.6667, 0.1411], ["Ga", 0.3333, 1.0, 0.1411], ["Ga", 0.1667, 0.1667, 0.1411], ["Ga", 0.3333, 0.5, 0.1411], ["Ga", 0.5, 0.8333, 0.1411], ["Ga", 0.5, 0.3333, 0.1411], ["Ga", 0.6667, 0.6667, 0.1411], ["Ga", 0.8333, 1.0, 0.1411], ["Ga", 0.6667, 0.1667, 0.1411], ["Ga", 0.8333, 0.5, 0.1411], ["Ga", 0.0, 0.8333, 0.1411], ["Ga", 1.0, 0.3333, 0.1411], ["N", 0.0, 0.5, 0.1527], ["N", 0.1667, 0.8333, 0.1527], ["N", 0.0, 0.0, 0.1527], ["N", 0.1667, 0.3333, 0.1527], ["N", 0.3333, 0.6667, 0.1527], ["N", 0.3333, 0.1667, 0.1527], ["N", 0.5, 0.5, 0.1527], ["N", 0.6667, 0.8333, 0.1527], ["N", 0.5, 0.0, 0.1527], ["N", 0.6667, 0.3333, 0.1527], ["N", 0.8333, 0.6667, 0.1527], ["N", 0.8333, 0.1667, 0.1527], ["Ga", 0.0, 0.5, 0.1881], ["Ga", 0.1667, 0.8333, 0.1881], ["Ga", 0.0, 0.0, 0.1881], ["Ga", 0.1667, 0.3333, 0.1881], ["Ga", 0.3333, 0.6667, 0.1881], ["Ga", 0.3333, 0.1667, 0.1881], ["Ga", 0.5, 0.5, 0.1881], ["Ga", 0.6667, 0.8333, 0.1881], ["Ga", 0.5, 0.0, 0.1881], ["Ga", 0.6667, 0.3333, 0.1881], ["Ga", 0.8333, 0.6667, 0.1881], ["Ga", 0.8333, 0.1667, 0.1881], ["N", 0.1667, 0.6667, 0.1997], ["N", 0.3333, 1.0, 0.1997], ["N", 0.1667, 0.1667, 0.1997], ["N", 0.3333, 0.5, 0.1997], ["N", 0.5, 0.8333, 0.1997], ["N", 0.5, 0.3333, 0.1997], ["N", 0.6667, 0.6667, 0.1997], ["N", 0.8333, 1.0, 0.1997], ["N", 0.6667, 0.1667, 0.1997], ["N", 0.8333, 0.5, 0.1997], ["N", 0.0, 0.8333, 0.1997], ["N", 1.0, 0.3333, 0.1997], ["H", 0.3333, 1.0, 0.2182], ["H", 0.1667, 0.1667, 0.2182], ["H", 0.3333, 0.5, 0.2182], ["H", 0.5, 0.8333, 0.2182], ["H", 0.6667, 0.6667, 0.2182], ["H", 0.6667, 0.1667, 0.2182], ["H", 0.8333, 0.5, 0.2182], ["H", 0.0, 0.8333, 0.2182], ["H", 1.0, 0.3333, 0.2182], ["Sr", 0.6256, 0.2543, 0.5577], ["O", 0.0831, 0.4991, 0.598], ["O", 0.5172, 0.8463, 0.9084], ["Tb", 0.0996, 0.3758, 0.6912], ["Sr", 0.2583, 0.97, 0.5657], ["O", 0.9627, 0.743, 0.702], ["O", 0.7467, 0.6355, 0.7652], ["Tb", 0.6464, 0.9944, 0.9398], ["O", 0.3864, 0.7411, 0.8143], ["Tb", 0.4399, 0.0173, 0.8897], ["Sr", 0.7427, 0.6293, 0.9511], ["Sr", 0.1473, 0.7253, 0.6141], ["O", 0.8082, 0.0114, 0.8614], ["O", 0.8464, 0.0586, 0.9175], ["Sr", 0.8914, 0.7615, 0.5589], ["O", 0.6242, 0.1464, 0.9147], ["Sr", 0.1504, 0.7095, 0.6865], ["O", 0.2952, 0.0207, 0.9171], ["Sr", 0.3059, 0.3431, 0.5639], ["O", 0.1287, 0.3229, 0.9657], ["O", 0.3771, 0.8829, 0.5951], ["O", 0.8681, 0.4562, 0.8732], ["Tb", 0.2981, 0.8462, 0.8358], ["Sr", 0.8418, 0.0616, 0.6682], ["O", 0.3745, 0.824, 0.7482], ["Sr", 0.5021, 0.2172, 0.9434], ["O", 0.6638, 0.1203, 0.707], ["Tb", 0.9446, 0.5009, 0.8366], ["O", 0.0786, 0.8894, 0.7566], ["O", 0.4865, 0.0144, 0.9642], ["Sr", 0.9746, 0.14, 0.8288], ["O", 0.2569, 0.7978, 0.8743], ["Sr", 0.2802, 0.4866, 0.8028], ["O", 0.0377, 0.8461, 0.5935], ["Sr", 0.2359, 0.5749, 0.74], ["Sr", 0.1618, 0.0154, 0.7167], ["O", 0.8211, 0.1599, 0.9652], ["Tb", 0.018, 0.0157, 0.6098], ["O", 0.6295, 0.5041, 0.7108], ["Sr", 0.4913, 0.0759, 0.7402], ["O", 0.1203, 0.3115, 0.5411], ["O", 0.3807, 0.2079, 0.5425], ["O", 0.327, 0.0142, 0.8065], ["Sr", 0.7358, 0.8415, 0.8956], ["O", 0.1177, 0.5907, 0.9227], ["O", 0.6773, 0.111, 0.6481], ["Sr", 0.9796, 0.0806, 0.952], ["O", 0.6452, 0.3831, 0.6571], ["O", 0.6839, 0.659, 0.8527], ["O", 0.3569, 0.1896, 0.7424], ["Sr", 0.4962, 0.5418, 0.6765], ["O", 0.5067, 0.0133, 0.8483], ["Sr", 0.1735, 0.3813, 0.6239], ["O", 0.8306, 0.2583, 0.539], ["O", 0.0034, 0.4725, 0.7122], ["Sr", 0.8955, 0.0933, 0.5567], ["O", 0.32, 0.6211, 0.5421], ["Sr", 0.2372, 0.1458, 0.7791], ["Sr", 0.621, 0.0414, 0.6097], ["Sr", 0.6674, 0.5574, 0.8076], ["O", 0.3994, 0.5624, 0.7647], ["O", 0.1548, 0.0264, 0.9769], ["Sr", 0.874, 0.7511, 0.6604], ["O", 0.7225, 0.3856, 0.9653], ["Sr", 0.0744, 0.5033, 0.5563], ["Sr", 0.7619, 0.7476, 0.7189], ["Sr", 0.3565, 0.1919, 0.8374], ["O", 0.5037, 0.4717, 0.964], ["O", 0.6786, 0.7915, 0.6815], ["O", 0.4001, 0.4627, 0.6374], ["O", 0.1004, 0.7506, 0.5417], ["Sr", 0.5411, 0.8085, 0.7733], ["O", 0.0687, 0.5556, 0.7699], ["Sr", 0.8818, 0.9064, 0.7724], ["Sr", 0.5141, 0.4427, 0.7497], ["Sr", 0.643, 0.4733, 0.8809], ["O", 0.643, 0.27, 0.5992], ["O", 0.0596, 0.7262, 0.8285], ["O", 0.7866, 0.8663, 0.811], ["Sr", 0.9185, 0.3307, 0.7856], ["O", 0.9924, 0.6992, 0.9761], ["Sr", 0.2373, 0.1857, 0.8936], ["Sr", 0.9302, 0.843, 0.8424], ["O", 0.9829, 0.9795, 0.6469], ["Sr", 0.792, 0.4542, 0.6925], ["O", 0.0271, 0.1735, 0.7826], ["O", 0.3154, 0.6835, 0.9665], ["Sr", 0.8106, 0.1956, 0.886], ["O", 0.3069, 0.5745, 0.6959], ["O", 0.7013, 0.8381, 0.5434], ["O", 0.4926, 0.0053, 0.5435], ["Sr", 0.8388, 0.1443, 0.7348], ["O", 0.0305, 0.9886, 0.5424], ["Sr", 0.613, 0.8382, 0.8397], ["O", 0.044, 0.3852, 0.8254], ["O", 0.7213, 0.5015, 0.5319], ["Sr", 0.3085, 0.6323, 0.8948], ["Sr", 0.3289, 0.5004, 0.9453], ["O", 0.7166, 0.8471, 0.9625], ["O", 0.7979, 0.6641, 0.9096], ["Sr", 0.9378, 0.6304, 0.7453], ["Sr", 0.4852, 0.8127, 0.5638], ["O", 0.8376, 0.0269, 0.5968], ["Sr", 0.0146, 0.6721, 0.8953], ["O", 0.7088, 0.9007, 0.7405], ["O", 0.2155, 0.2073, 0.5992], ["O", 0.3343, 0.4278, 0.9039], ["Sr", 0.5312, 0.1351, 0.675], ["O", 0.4519, 0.2224, 0.8769], ["O", 0.332, 0.9455, 0.6956], ["O", 0.128, 0.0867, 0.8508], ["O", 0.0015, 0.6306, 0.6506], ["O", 0.4197, 0.3615, 0.8045], ["Sr", 0.9528, 0.4102, 0.9519], ["Sr", 0.2039, 0.8018, 0.781], ["Sr", 0.4819, 0.3178, 0.6241], ["Sr", 0.8414, 0.3762, 0.633], ["O", 0.6828, 0.146, 0.771], ["O", 0.7646, 0.3999, 0.8138], ["Sr", 0.5204, 0.8516, 0.7065], ["Sr", 0.2397, 0.8257, 0.9469], ["O", 0.0264, 0.1705, 0.7061], ["Sr", 0.5847, 0.1551, 0.8088], ["O", 0.0075, 0.3212, 0.6565]]}, "structure_after_r2scan": {"lattice_angstrom": [[9.567, 5.524, 0.0], [-9.567, 5.524, 0.0], [0.0, 0.0, 55.224]], "sites_fractional": [["Ga", 0.0053, 0.5003, 0.4993], ["Ga", 0.1517, 0.8175, 0.5105], ["Ga", 0.0049, 0.9979, 0.5101], ["Ga", 0.16, 0.3252, 0.5093], ["Ga", 0.3363, 0.6621, 0.51], ["Ga", 0.3359, 0.167, 0.5107], ["Ga", 0.5008, 0.4998, 0.5025], ["Ga", 0.6738, 0.8391, 0.511], ["Ga", 0.4952, 0.999, 0.5107], ["Ga", 0.6751, 0.3536, 0.5064], ["Ga", 0.8188, 0.6446, 0.5067], ["Ga", 0.8287, 0.1847, 0.5088], ["N", 0.174, 0.667, 0.4959], ["N", 0.3229, 0.9921, 0.4987], ["N", 0.1698, 0.1647, 0.4971], ["N", 0.33, 0.4936, 0.4967], ["N", 0.5026, 0.8336, 0.4982], ["N", 0.4998, 0.3329, 0.4956], ["N", 0.6657, 0.6692, 0.496], ["N", 0.8378, 0.0121, 0.4988], ["N", 0.6573, 0.1724, 0.4969], ["N", 0.8414, 0.4998, 0.4924], ["N", 0.9874, 0.8215, 0.4974], ["N", 0.002, 0.3323, 0.4947], ["Ga", 0.1708, 0.6705, 0.4604], ["Ga", 0.332, 0.9991, 0.4627], ["Ga", 0.1674, 0.166, 0.462], ["Ga", 0.331, 0.4991, 0.461], ["Ga", 0.5012, 0.8341, 0.4625], ["Ga", 0.4987, 0.331, 0.4604], ["Ga", 0.6678, 0.6694, 0.4605], ["Ga", 0.8345, 0.0019, 0.4627], ["Ga", 0.6647, 0.1663, 0.4616], ["Ga", 0.8327, 0.5, 0.4583], ["Ga", 0.999, 0.8326, 0.4619], ["Ga", 0.0001, 0.3302, 0.4598], ["N", 0.0, 0.5, 0.4494], ["N", 0.1667, 0.8333, 0.4494], ["N", 0.0, 0.0, 0.4494], ["N", 0.1667, 0.3333, 0.4494], ["N", 0.3333, 0.6667, 0.4494], ["N", 0.3333, 0.1667, 0.4494], ["N", 0.5, 0.5, 0.4494], ["N", 0.6667, 0.8333, 0.4494], ["N", 0.5, 0.0, 0.4494], ["N", 0.6667, 0.3333, 0.4494], ["N", 0.8333, 0.6667, 0.4494], ["N", 0.8333, 0.1667, 0.4494], ["Ga", 0.0, 0.5, 0.414], ["Ga", 0.1667, 0.8333, 0.414], ["Ga", 0.0, 0.0, 0.414], ["Ga", 0.1667, 0.3333, 0.414], ["Ga", 0.3333, 0.6667, 0.414], ["Ga", 0.3333, 0.1667, 0.414], ["Ga", 0.5, 0.5, 0.414], ["Ga", 0.6667, 0.8333, 0.414], ["Ga", 0.5, 0.0, 0.414], ["Ga", 0.6667, 0.3333, 0.414], ["Ga", 0.8333, 0.6667, 0.414], ["Ga", 0.8333, 0.1667, 0.414], ["N", 0.1667, 0.6667, 0.4024], ["N", 0.3333, 1.0, 0.4024], ["N", 0.1667, 0.1667, 0.4024], ["N", 0.3333, 0.5, 0.4024], ["N", 0.5, 0.8333, 0.4024], ["N", 0.5, 0.3333, 0.4024], ["N", 0.6667, 0.6667, 0.4024], ["N", 0.8333, 1.0, 0.4024], ["N", 0.6667, 0.1667, 0.4024], ["N", 0.8333, 0.5, 0.4024], ["N", 0.0, 0.8333, 0.4024], ["N", 1.0, 0.3333, 0.4024], ["Ga", 0.1667, 0.6667, 0.367], ["Ga", 0.3333, 1.0, 0.367], ["Ga", 0.1667, 0.1667, 0.367], ["Ga", 0.3333, 0.5, 0.367], ["Ga", 0.5, 0.8333, 0.367], ["Ga", 0.5, 0.3333, 0.367], ["Ga", 0.6667, 0.6667, 0.367], ["Ga", 0.8333, 1.0, 0.367], ["Ga", 0.6667, 0.1667, 0.367], ["Ga", 0.8333, 0.5, 0.367], ["Ga", 0.0, 0.8333, 0.367], ["Ga", 1.0, 0.3333, 0.367], ["N", 0.0, 0.5, 0.3554], ["N", 0.1667, 0.8333, 0.3554], ["N", 0.0, 0.0, 0.3554], ["N", 0.1667, 0.3333, 0.3554], ["N", 0.3333, 0.6667, 0.3554], ["N", 0.3333, 0.1667, 0.3554], ["N", 0.5, 0.5, 0.3554], ["N", 0.6667, 0.8333, 0.3554], ["N", 0.5, 0.0, 0.3554], ["N", 0.6667, 0.3333, 0.3554], ["N", 0.8333, 0.6667, 0.3554], ["N", 0.8333, 0.1667, 0.3554], ["Ga", 0.0, 0.5, 0.3199], ["Ga", 0.1667, 0.8333, 0.3199], ["Ga", 0.0, 0.0, 0.3199], ["Ga", 0.1667, 0.3333, 0.3199], ["Ga", 0.3333, 0.6667, 0.3199], ["Ga", 0.3333, 0.1667, 0.3199], ["Ga", 0.5, 0.5, 0.3199], ["Ga", 0.6667, 0.8333, 0.3199], ["Ga", 0.5, 0.0, 0.3199], ["Ga", 0.6667, 0.3333, 0.3199], ["Ga", 0.8333, 0.6667, 0.3199], ["Ga", 0.8333, 0.1667, 0.3199], ["N", 0.1667, 0.6667, 0.3084], ["N", 0.3333, 1.0, 0.3084], ["N", 0.1667, 0.1667, 0.3084], ["N", 0.3333, 0.5, 0.3084], ["N", 0.5, 0.8333, 0.3084], ["N", 0.5, 0.3333, 0.3084], ["N", 0.6667, 0.6667, 0.3084], ["N", 0.8333, 1.0, 0.3084], ["N", 0.6667, 0.1667, 0.3084], ["N", 0.8333, 0.5, 0.3084], ["N", 0.0, 0.8333, 0.3084], ["N", 1.0, 0.3333, 0.3084], ["H", 0.3333, 1.0, 0.2899], ["H", 0.1667, 0.1667, 0.2899], ["H", 0.3333, 0.5, 0.2899], ["H", 0.5, 0.8333, 0.2899], ["H", 0.6667, 0.6667, 0.2899], ["H", 0.6667, 0.1667, 0.2899], ["H", 0.8333, 0.5, 0.2899], ["H", 0.0, 0.8333, 0.2899], ["H", 1.0, 0.3333, 0.2899], ["Ga", 0.0024, 0.5146, 0.0057], ["Ga", 0.1466, 0.8283, 0.0005], ["Ga", 0.0188, 0.007, 0.0037], ["Ga", 0.1631, 0.3393, 0.9986], ["Ga", 0.3391, 0.6745, 0.9987], ["Ga", 0.3093, 0.1471, 0.0006], ["Ga", 0.4977, 0.4903, 0.9972], ["Ga", 0.679, 0.8357, 0.9961], ["Ga", 0.4982, 0.0002, 0.9978], ["Ga", 0.6702, 0.3351, 0.9977], ["Ga", 0.8521, 0.6686, 0.0031], ["Ga", 0.829, 0.1669, 0.9985], ["N", 0.1732, 0.6746, 0.0129], ["N", 0.3272, 0.99, 0.0112], ["N", 0.1693, 0.1826, 0.014], ["N", 0.3363, 0.5032, 0.0101], ["N", 0.5122, 0.8388, 0.0099], ["N", 0.4921, 0.3198, 0.0094], ["N", 0.6729, 0.6626, 0.0089], ["N", 0.8433, 0.0047, 0.0102], ["N", 0.6641, 0.1667, 0.0108], ["N", 0.8282, 0.4953, 0.014], ["N", 0.9975, 0.8379, 0.0157], ["N", 0.9961, 0.3399, 0.0108], ["Ga", 0.1697, 0.6692, 0.0478], ["Ga", 0.3335, 0.9985, 0.0466], ["Ga", 0.168, 0.1697, 0.0482], ["Ga", 0.3339, 0.5003, 0.0457], ["Ga", 0.5025, 0.8349, 0.0456], ["Ga", 0.4991, 0.3314, 0.0456], ["Ga", 0.6665, 0.6665, 0.0456], ["Ga", 0.8335, 1.0, 0.0461], ["Ga", 0.6658, 0.1668, 0.046], ["Ga", 0.8309, 0.4982, 0.0486], ["Ga", 0.0002, 0.8338, 0.0495], ["Ga", 0.9994, 0.3323, 0.0468], ["N", 0.0, 0.5, 0.0586], ["N", 0.1667, 0.8333, 0.0586], ["N", 0.0, 0.0, 0.0586], ["N", 0.1667, 0.3333, 0.0586], ["N", 0.3333, 0.6667, 0.0586], ["N", 0.3333, 0.1667, 0.0586], ["N", 0.5, 0.5, 0.0586], ["N", 0.6667, 0.8333, 0.0586], ["N", 0.5, 0.0, 0.0586], ["N", 0.6667, 0.3333, 0.0586], ["N", 0.8333, 0.6667, 0.0586], ["N", 0.8333, 0.1667, 0.0586], ["Ga", 0.0, 0.5, 0.0941], ["Ga", 0.1667, 0.8333, 0.0941], ["Ga", 0.0, 0.0, 0.0941], ["Ga", 0.1667, 0.3333, 0.0941], ["Ga", 0.3333, 0.6667, 0.0941], ["Ga", 0.3333, 0.1667, 0.0941], ["Ga", 0.5, 0.5, 0.0941], ["Ga", 0.6667, 0.8333, 0.0941], ["Ga", 0.5, 0.0, 0.0941], ["Ga", 0.6667, 0.3333, 0.0941], ["Ga", 0.8333, 0.6667, 0.0941], ["Ga", 0.8333, 0.1667, 0.0941], ["N", 0.1667, 0.6667, 0.1057], ["N", 0.3333, 1.0, 0.1057], ["N", 0.1667, 0.1667, 0.1057], ["N", 0.3333, 0.5, 0.1057], ["N", 0.5, 0.8333, 0.1057], ["N", 0.5, 0.3333, 0.1057], ["N", 0.6667, 0.6667, 0.1057], ["N", 0.8333, 1.0, 0.1057], ["N", 0.6667, 0.1667, 0.1057], ["N", 0.8333, 0.5, 0.1057], ["N", 0.0, 0.8333, 0.1057], ["N", 1.0, 0.3333, 0.1057], ["Ga", 0.1667, 0.6667, 0.1411], ["Ga", 0.3333, 1.0, 0.1411], ["Ga", 0.1667, 0.1667, 0.1411], ["Ga", 0.3333, 0.5, 0.1411], ["Ga", 0.5, 0.8333, 0.1411], ["Ga", 0.5, 0.3333, 0.1411], ["Ga", 0.6667, 0.6667, 0.1411], ["Ga", 0.8333, 1.0, 0.1411], ["Ga", 0.6667, 0.1667, 0.1411], ["Ga", 0.8333, 0.5, 0.1411], ["Ga", 0.0, 0.8333, 0.1411], ["Ga", 1.0, 0.3333, 0.1411], ["N", 0.0, 0.5, 0.1527], ["N", 0.1667, 0.8333, 0.1527], ["N", 0.0, 0.0, 0.1527], ["N", 0.1667, 0.3333, 0.1527], ["N", 0.3333, 0.6667, 0.1527], ["N", 0.3333, 0.1667, 0.1527], ["N", 0.5, 0.5, 0.1527], ["N", 0.6667, 0.8333, 0.1527], ["N", 0.5, 0.0, 0.1527], ["N", 0.6667, 0.3333, 0.1527], ["N", 0.8333, 0.6667, 0.1527], ["N", 0.8333, 0.1667, 0.1527], ["Ga", 0.0, 0.5, 0.1881], ["Ga", 0.1667, 0.8333, 0.1881], ["Ga", 0.0, 0.0, 0.1881], ["Ga", 0.1667, 0.3333, 0.1881], ["Ga", 0.3333, 0.6667, 0.1881], ["Ga", 0.3333, 0.1667, 0.1881], ["Ga", 0.5, 0.5, 0.1881], ["Ga", 0.6667, 0.8333, 0.1881], ["Ga", 0.5, 0.0, 0.1881], ["Ga", 0.6667, 0.3333, 0.1881], ["Ga", 0.8333, 0.6667, 0.1881], ["Ga", 0.8333, 0.1667, 0.1881], ["N", 0.1667, 0.6667, 0.1997], ["N", 0.3333, 1.0, 0.1997], ["N", 0.1667, 0.1667, 0.1997], ["N", 0.3333, 0.5, 0.1997], ["N", 0.5, 0.8333, 0.1997], ["N", 0.5, 0.3333, 0.1997], ["N", 0.6667, 0.6667, 0.1997], ["N", 0.8333, 1.0, 0.1997], ["N", 0.6667, 0.1667, 0.1997], ["N", 0.8333, 0.5, 0.1997], ["N", 0.0, 0.8333, 0.1997], ["N", 1.0, 0.3333, 0.1997], ["H", 0.3333, 1.0, 0.2182], ["H", 0.1667, 0.1667, 0.2182], ["H", 0.3333, 0.5, 0.2182], ["H", 0.5, 0.8333, 0.2182], ["H", 0.6667, 0.6667, 0.2182], ["H", 0.6667, 0.1667, 0.2182], ["H", 0.8333, 0.5, 0.2182], ["H", 0.0, 0.8333, 0.2182], ["H", 1.0, 0.3333, 0.2182], ["Sr", 0.6266, 0.2535, 0.5582], ["O", 0.0898, 0.4985, 0.5977], ["O", 0.5155, 0.8441, 0.9091], ["Tb", 0.0917, 0.3681, 0.6923], ["Sr", 0.2593, 0.9648, 0.566], ["O", 0.9617, 0.7527, 0.7032], ["O", 0.7259, 0.6275, 0.7628], ["Tb", 0.6426, 0.9921, 0.9398], ["O", 0.3756, 0.7444, 0.8155], ["Tb", 0.4349, 0.02, 0.8901], ["Sr", 0.7395, 0.6265, 0.9518], ["Sr", 0.1445, 0.7212, 0.6142], ["O", 0.8016, 0.0187, 0.8599], ["O", 0.8457, 0.0625, 0.9175], ["Sr", 0.8892, 0.762, 0.5592], ["O", 0.6218, 0.1461, 0.9155], ["Sr", 0.1332, 0.6985, 0.6872], ["O", 0.2911, 0.0207, 0.9185], ["Sr", 0.3041, 0.3376, 0.5652], ["O", 0.127, 0.3189, 0.966], ["O", 0.377, 0.8842, 0.5951], ["O", 0.8583, 0.4555, 0.8738], ["Tb", 0.2861, 0.85, 0.8365], ["Sr", 0.8438, 0.0492, 0.668], ["O", 0.3567, 0.8191, 0.7495], ["Sr", 0.4967, 0.2143, 0.9431], ["O", 0.6532, 0.1581, 0.7083], ["Tb", 0.9289, 0.5022, 0.8366], ["O", 0.061, 0.8875, 0.7577], ["O", 0.4836, 0.0139, 0.9648], ["Sr", 0.9845, 0.1579, 0.8315], ["O", 0.2539, 0.8022, 0.8755], ["Sr", 0.2695, 0.4912, 0.8045], ["O", 0.0393, 0.8436, 0.593], ["Sr", 0.2186, 0.5717, 0.7411], ["Sr", 0.145, 0.0082, 0.7176], ["O", 0.819, 0.1583, 0.9656], ["Tb", 0.017, 0.0091, 0.6105], ["O", 0.614, 0.5092, 0.7088], ["Sr", 0.4741, 0.0716, 0.74], ["O", 0.1226, 0.3126, 0.5415], ["O", 0.3807, 0.2053, 0.5429], ["O", 0.3133, 0.0155, 0.8071], ["Sr", 0.7337, 0.8396, 0.8952], ["O", 0.114, 0.5922, 0.9228], ["O", 0.6837, 0.1055, 0.6484], ["Sr", 0.9753, 0.0772, 0.9519], ["O", 0.6351, 0.3632, 0.6577], ["O", 0.6848, 0.6805, 0.8583], ["O", 0.3424, 0.1874, 0.7431], ["Sr", 0.4911, 0.5499, 0.6749], ["O", 0.4919, 0.0239, 0.8489], ["Sr", 0.1814, 0.3864, 0.6239], ["O", 0.8316, 0.2587, 0.539], ["O", 0.9904, 0.4646, 0.7119], ["Sr", 0.896, 0.0931, 0.5571], ["O", 0.3216, 0.6252, 0.5422], ["Sr", 0.2269, 0.149, 0.7807], ["Sr", 0.6252, 0.0379, 0.6099], ["Sr", 0.6513, 0.5566, 0.8047], ["O", 0.3827, 0.5588, 0.7659], ["O", 0.1519, 0.0186, 0.9777], ["Sr", 0.8639, 0.7341, 0.6619], ["O", 0.719, 0.3834, 0.9658], ["Sr", 0.076, 0.5033, 0.5564], ["Sr", 0.7515, 0.7499, 0.7189], ["Sr", 0.355, 0.1936, 0.8394], ["O", 0.4996, 0.4715, 0.9643], ["O", 0.6685, 0.7936, 0.6817], ["O", 0.4169, 0.4773, 0.6339], ["O", 0.0984, 0.7493, 0.5414], ["Sr", 0.5273, 0.8057, 0.7742], ["O", 0.0519, 0.554, 0.7705], ["Sr", 0.8664, 0.91, 0.7727], ["Sr", 0.4934, 0.4429, 0.7468], ["Sr", 0.6405, 0.4771, 0.8821], ["O", 0.6465, 0.267, 0.5997], ["O", 0.0463, 0.7284, 0.8301], ["O", 0.7507, 0.8294, 0.8095], ["Sr", 0.9054, 0.3265, 0.7862], ["O", 0.9923, 0.686, 0.9775], ["Sr", 0.2296, 0.1844, 0.8949], ["Sr", 0.9168, 0.8465, 0.8416], ["O", 0.9772, 0.9606, 0.6472], ["Sr", 0.7537, 0.4138, 0.6962], ["O", 0.01, 0.1628, 0.7865], ["O", 0.3179, 0.6835, 0.9668], ["Sr", 0.8041, 0.1966, 0.8859], ["O", 0.3006, 0.5712, 0.697], ["O", 0.7006, 0.8359, 0.5434], ["O", 0.496, 0.0034, 0.5436], ["Sr", 0.8159, 0.1411, 0.734], ["O", 0.0291, 0.9887, 0.5424], ["Sr", 0.6036, 0.8376, 0.8401], ["O", 0.0357, 0.3923, 0.8261], ["O", 0.7202, 0.5021, 0.5323], ["Sr", 0.3052, 0.6335, 0.8946], ["Sr", 0.3237, 0.4993, 0.9451], ["O", 0.7207, 0.8482, 0.9633], ["O", 0.7972, 0.6661, 0.9109], ["Sr", 0.9259, 0.632, 0.7453], ["Sr", 0.4881, 0.8107, 0.5649], ["O", 0.8344, 0.0153, 0.5966], ["Sr", 0.0115, 0.6748, 0.8949], ["O", 0.6862, 0.8973, 0.7399], ["O", 0.2142, 0.2048, 0.6005], ["O", 0.3204, 0.4264, 0.9041], ["Sr", 0.5183, 0.1147, 0.6731], ["O", 0.4474, 0.2273, 0.8797], ["O", 0.331, 0.9297, 0.6966], ["O", 0.1249, 0.0859, 0.8533], ["O", 0.9964, 0.6239, 0.6501], ["O", 0.4013, 0.3612, 0.8071], ["Sr", 0.9412, 0.4011, 0.9498], ["Sr", 0.1896, 0.802, 0.7816], ["Sr", 0.4867, 0.318, 0.6239], ["Sr", 0.8402, 0.3681, 0.6352], ["O", 0.6723, 0.1423, 0.7709], ["O", 0.7484, 0.3982, 0.8134], ["Sr", 0.493, 0.8335, 0.7074], ["Sr", 0.2364, 0.82, 0.9466], ["O", 0.0084, 0.1585, 0.707], ["Sr", 0.5714, 0.1532, 0.8082], ["O", 0.014, 0.3152, 0.6564]]}, "definitions": "The barrier for holes is the channel's valence edge less the insulator's, and that for electrons is the insulator's conduction edge less the channel's. By our own rule, the glass's valence edge passes over one filled level for every 20 anions, which in oxides usually puts it 0.2 to 0.7 eV under the highest, and with nitrogen can put it further. Its conduction edge passes over up to as many empty levels that are spread over fewer than ten atoms.", "run_times": ["r²SCAN and HSE06 on the channel's crystal in our DFT code (4 atoms): 11 s on 16 vCPUs (Intel Xeon).", "melt, quench and vibrations of the glass with PET-MAD, 6 runs (92 atoms): 839 to 1,090 s each on 4 vCPUs (AMD EPYC, Intel Xeon).", "r²SCAN relaxation of the glass in our DFT code, 6 runs (92 atoms): 147 to 1,183 s each on 16 vCPUs (AMD EPYC, Intel Xeon).", "levels of the glass in our DFT code, once with HSE06 and twice with dielectric-dependent PBE0, 6 runs (92 atoms): 291 to 490 s each on 16 vCPUs (AMD EPYC, Intel Xeon).", "melt and quench of the insulator on the channel with PET-MAD, 10 runs (292 atoms): 576 to 1,419 s each on 16 vCPUs (AMD EPYC, Intel Xeon).", "r²SCAN relaxation of the stack in our DFT code, 10 runs (382 atoms): 804 to 1,933 s each on 16 vCPUs (AMD EPYC, Intel Xeon)."]}